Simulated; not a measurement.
{"formula": "Sr2V3O8(OH)", "space_group": "P2_1/m", "property": "electric field gradients and quadrupole couplings", "method": {"name": "r²SCAN+U (U = 1 eV on V)", "program": "dft", "known_error": "In our tests on 74 crystals, none a known magnet or with a U, 83 quadrupole couplings lay typically 10% from the measured ones, but small ones can be far off, and in four salts with nearly degenerate d orbitals Fe's Mössbauer splittings were mostly 1.6 to 3 times too large."}, "notes": ["The gradients are for atoms at rest. Vzz is the tensor's principal value of largest size. A coupling is the size of eQVzz/h, for the isotope's tabulated quadrupole moment Q (Stone, IAEA, INDC(NDS)-0833, 2021). A site's number counts its element's sites in the structure's order.", "The gradients are those of the magnetic state, whose order, uneven filling of the orbitals or slight distortion can give a site a gradient or an asymmetry that the structure's symmetry forbids. Where it makes a site's atoms differ, the largest is given. An NQR line leaves out the hyperfine field of that order, which would split it.", "Our tests had no ²H. Where water or a CH₃, NH₃ or NH₄ group turns, a measured coupling is an average, and can be far smaller.", "The remaining notes are on the crystal's structure and ground state.", "In our tests on oxides, the gap in r²SCAN with a U missed measured ones by 0.5 eV on average, and was about as often too wide as too narrow.", "r²SCAN+U can choose the wrong magnetic order, or give one to a crystal that really has none."], "caution": "Some of these results are doubtful; see the notes after them.", "values": {"sites": {"Sr1": {"Vzz_1e21_V_per_m2": -7.24, "asymmetry": 0.09, "isotope": "87Sr", "quadrupole_coupling_size_MHz": 53.4, "highest_NQR_line_MHz": 8.9}, "Sr2": {"Vzz_1e21_V_per_m2": -6.05, "asymmetry": 0.42, "isotope": "87Sr", "quadrupole_coupling_size_MHz": 44.6, "highest_NQR_line_MHz": 7.33}, "V1": {"Vzz_1e21_V_per_m2": -6.97, "asymmetry": 0.66, "Vzz_axis": "at 74° to its shortest bond (to O)", "isotope": "51V", "quadrupole_coupling_size_MHz": 8.76, "highest_NQR_line_MHz": 1.79}, "V2": {"Vzz_1e21_V_per_m2": -0.72, "asymmetry": 0.03, "Vzz_axis": "at 22° to its shortest bond (to O)", "isotope": "51V", "quadrupole_coupling_size_MHz": 0.906, "highest_NQR_line_MHz": 0.194}, "V3": {"Vzz_1e21_V_per_m2": -2.56, "asymmetry": 0.7, "Vzz_axis": "at 38° to its shortest bond (to O)", "isotope": "51V", "quadrupole_coupling_size_MHz": 3.22, "highest_NQR_line_MHz": 0.654}, "O1": {"Vzz_1e21_V_per_m2": -3.49, "asymmetry": 0.68, "isotope": "17O", "quadrupole_coupling_size_MHz": 2.16, "highest_NQR_line_MHz": 0.602}, "O2": {"Vzz_1e21_V_per_m2": -2.08, "asymmetry": 0.04, "isotope": "17O", "quadrupole_coupling_size_MHz": 1.29, "highest_NQR_line_MHz": 0.387}, "O3": {"Vzz_1e21_V_per_m2": 2.04, "asymmetry": 0.99, "isotope": "17O", "quadrupole_coupling_size_MHz": 1.27, "highest_NQR_line_MHz": 0.335}, "O4": {"Vzz_1e21_V_per_m2": 8.08, "asymmetry": 0.29, "isotope": "17O", "quadrupole_coupling_size_MHz": 5.0, "highest_NQR_line_MHz": 1.48}, "O5": {"Vzz_1e21_V_per_m2": -1.22, "asymmetry": 0.96, "isotope": "17O", "quadrupole_coupling_size_MHz": 0.756, "highest_NQR_line_MHz": 0.201}, "O6": {"Vzz_1e21_V_per_m2": 2.75, "asymmetry": 0.41, "isotope": "17O", "quadrupole_coupling_size_MHz": 1.7, "highest_NQR_line_MHz": 0.496}, "O7": {"Vzz_1e21_V_per_m2": 1.94, "asymmetry": 0.94, "isotope": "17O", "quadrupole_coupling_size_MHz": 1.2, "highest_NQR_line_MHz": 0.32}, "H": {"Vzz_1e21_V_per_m2": 2.97, "asymmetry": 0.02, "isotope": "2H", "quadrupole_coupling_size_MHz": 0.205, "highest_NQR_line_MHz": 0.155}}}, "structure": {"cell": {"a": 7.611, "b": 6.116, "c": 8.773, "beta": 111.88}, "sites": [["Sr", "2e", 0.2628, 0.25, 0.7514], ["Sr", "2e", 0.6712, 0.25, 0.5902], ["V", "2a", 0, 0, 0], ["V", "2e", 0.0393, 0.25, 0.3407], ["V", "2e", 0.4434, 0.25, 0.1761], ["O", "2e", 0.1953, 0.25, 0.0575], ["O", "2e", 0.2705, 0.25, 0.4553], ["O", "2e", 0.5471, 0.25, 0.0375], ["O", "2e", 0.8183, 0.25, 0.9205], ["O", "2e", 0.9247, 0.25, 0.4701], ["O", "4f", 0.0144, 0.5117, 0.7801], ["O", "4f", 0.4889, 0.527, 0.7003], ["H", "2e", 0.7135, 0.25, 0.9621]], "relaxed_in": "r²SCAN+U (U = 1 eV on V)", "starting_structure": "a measured one from the Crystallography Open Database"}, "ground_state": {"method": "r²SCAN+U", "program": "dft", "energy_above_hull_meV_per_atom": 0, "magnetic_order": "antiferromagnetic"}, "notes_on_the_results": {"notes": ["By Löwdin's projections, V1's d orbitals hold 3.23 electrons, and dxy + dx²−y² − (dxz + dyz)/2 − dz² is −0.53, with z along the axis of Vzz; V2's d orbitals hold 3.26 electrons, and dxy + dx²−y² − (dxz + dyz)/2 − dz² is −0.10, with z along the axis of Vzz; V3's d orbitals hold 3.26 electrons, and dxy + dx²−y² − (dxz + dyz)/2 − dz² is −0.07, with z along the axis of Vzz. These counts move charge from anions to cations, so they compare only between sites with like neighbours, and to about 0.03 electron. A positive imbalance makes Vzz more positive, but uneven p orbitals, which aren't counted, often outweigh it.", "Where the asymmetry is near 1, Vzz's sign and axis say little.", "The remaining notes are on the crystal's structure and ground state.", "The electrons with a U may settle in several states, and this is the lowest that a search found in this cell."]}, "run_times": {"this_property": ["r²SCAN+U single point with electric field gradients (30 atoms, 120 k-points, spin-polarised): 80 s on 16 vCPUs (AMD EPYC).", "r²SCAN+U single point (30 atoms, 120 k-points, spin-polarised): 2.0 min on 16 vCPUs (AMD EPYC).", "Together these used 53 vCPU-minutes."]}}